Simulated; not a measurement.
{"defect": "a vacancy of O", "place": "4.3 Å into the amorphous HfO₂ from interface 2, monolayer MoS₂ over amorphous HfO₂", "stack": "amorphous HfO₂ on monolayer MoS₂", "series": ["the O vacancy in a stack of amorphous HfO₂ on monolayer MoS₂, by its depth at interface 2, monolayer MoS₂ over amorphous HfO₂"], "model": "The clean cell has 198 atoms and is 12.7 × 11.0 Å in the plane. It repeats 6 Å of monolayer MoS₂ and 13 Å of amorphous HfO₂, with no vacuum. The periodic stack alternates unstrained monolayer MoS₂ with amorphous HfO₂, whose outermost O atoms are 11 Å apart, across van der Waals gaps. One S atom has a weak bond of 2.9 Å to an exposed Hf. The oxide's faces have 2.9 hydroxyl groups per nm². The oxide was melted and quenched alone, between flat walls, on the learned potential NEP89, and then annealed on the learned potential PET-MAD, while a restraint kept the film from polarising along the normal. This one was chosen from 8 that r²SCAN+rVV10 relaxed, by their energies, gaps, built-in fields and odd coordinations. r²SCAN+rVV10 aged it by keeping whichever of 252 local disturbances lowered it without ordering the glass further, and relaxed its atoms and its period. It is one model of many possible local structures.", "method": "Plane-wave PAW DFT in our DFT code, with waves that fade out about a cutoff of 510 eV and end at 561, the one k-point (¼, ¼, ¼) and 0.01 eV of Gaussian smearing. The meta-GGA r²SCAN and the screened hybrid HSE06 each relaxed all the atoms, at a fixed lattice. In this stack r²SCAN has rVV10 and HSE06 has D3(BJ), and the others have no dispersion. In the model that corrects for periodic images, the sheet has its bulk crystal's permittivities over one layer's spacing, and a further 0.6 Å of vacuum, with smoothed edges, parts it from the insulator on each side. That width was fitted to the far atoms' potentials in 58 charged states of such stacks with glasses, and in five with h-BN. The learned potential PET-MAD, which knows no charge, relaxed 40 starts near this site and proposed 6 forms. Rough neutral single points, and then the relaxed states' orbitals, suggested which charges could be stable with the Fermi level between about -0.9 and 3.7 eV on HSE06's scale below. No charge past ±4 was tried, nor past ±2 in a cell that differs from the clean one only by an O atom or an added H. r²SCAN relaxed the likeliest forms, and some that were built by rule, with the charge +2, +1 or 0. In each charge that it held, it also relaxed any new form among the lowest two that another learned potential found from those forms and 32 or more distortions. That search had two rounds, whose starts and forms are counted together, repeats included. The second had more and other distortions, and handed up to twice as many forms to r²SCAN. HSE06 relaxed the lowest of them and further starts, with the charge +2, +1 or 0. Each charge's lowest state was then solved again, in every functional, with a free spin and a search for lower electronic states. A charge counts only if it stays at the defect. Its periodic images are removed by this study's own solution of Komsa and Pasquarello's model, with a Gaussian charge and a fitted dipole between layers of calculated permittivity, lined up at the far atoms. As a check, HSE06 relaxed each state again in a cell of twice the area, without that search. A layer's band edges are calculated apart, in the same functional on a k-mesh, and lined up by the potential at its inner atoms. They are the bulk material's, and lack a thin layer's confinement, though a monolayer's are those of the lone sheet. A crystal's have r²SCAN's shift from spin–orbit coupling, which nothing else has, and a glass's lie in the tails of its bands. No energy has vibrations or temperature.", "known_errors": "Against 10 measured levels of dangling bonds at Si and SiC under SiO₂, HSE06 was 0.58 eV off on average (28% of the gap). That failed our check, as it did no better between like cases than predicting no change. On Si its +1/0 levels were on average 0.31 eV too low (28%), and its 0/−1 levels 0.13 eV too high (12%). On SiC those of a C adatom over a second-layer C, which may not be the measured centre, were 2.01 eV too high (62%). Against 46 measured levels of main-group defects in bulk crystals, placed in the middle of such stacks' channels, HSE06 gave a value for 43, and was 0.13 eV off on average (7% of the gap). That missed our marks, but beat predicting no change between like cases. Against 24 measured levels of transition metals placed likewise, HSE06 was 0.18 eV off on average (13% of the gap). That passed our check. Against 9 measured levels in insulators, which are less surely assigned, HSE06 gave a value for 7, and was 0.54 eV off on average (8% of the insulator's calculated gap), mostly too low. That missed our marks, but beat predicting no change between like cases. Against 36 measured valence offsets at insulators, HSE06 was 0.73 eV off on average (36% of their size), mostly too low. That missed our marks, but beat predicting no change between like cases. HSE06's isotropic hyperfine couplings were a median of 22% from 9 measured ones. That missed our marks, but beat predicting no change between like cases. A 4×4 k-mesh moved r²SCAN's formation energies of seven defects by up to 0.03 eV (about 1%) in a stack on Si that is 12 Å wide, and a Si vacancy's by 0.18 eV (about 5%) in one of 11 Å. The search for forms had one round unless the method says two, and it can miss a lower one, above all in a glass. After one round, a harder search put some charge over 0.1 eV lower in r²SCAN in 18 of 70 random defects, by 0.55 eV on average (19% of those formation energies) and up to 1.3. After two, a third round did so in 8 of 50 others, by 0.47 eV on average (23% of those formation energies) and up to 1.0. A state with fewer than two unpaired electrons had our DFT code's light search for lower electronic states, and its standard one lowered none of 180 such states. In 139 defects, VASP's r²SCAN levels on the same structures differed by 0.02 eV on average (0.8% of the first layer's HSE06 gap).", "notes": ["In charge +2 the atoms ended in different forms in HSE06 and r²SCAN, so part of their difference is one of structure.", "In HSE06's charge +2 the stack has rebonded well beyond the defect, and an atom over 5 Å away has moved by over 1 Å. Its energy and levels include that rearrangement.", "In HSE06's charge +2 the atoms that have moved or rebonded reach nearly or right across the cell, so that form may need its own periodic images. ", "No vacancy was annealed. An ionic glass can close up around an ionised one, so charge +2 may reach lower forms, which would raise its levels. In two bulk cells of amorphous IGZO, anneals gained 0.5 to 0.9 eV, though much of that may have been the glass's own ageing.", "The defect may have further levels in its own layer's wider gap, since a charge whose orbital lies in the bands of monolayer MoS₂ can't be kept on it here.", "At a level outside the gap of monolayer MoS₂, one of the two charges would in time give its carrier to those bands. It stays at the defect here, since this thin cell's gap is wider or its own atoms hold it."], "conventions": "Edges, levels and orbitals count from each functional's own valence edge of monolayer MoS₂, where that layer comes nearest to the defect. A formation energy has the Fermi level there, and exchanges atoms with O₂ molecules. Atoms keep their numbers in the clean stack. The near atoms' places count from the defect's centre, with z across the layers. Each is at its periodic image nearest that, so a bond may cross the cell's edge. An IAO charge is an atom's charge in our DFT code's intrinsic atomic orbitals. A distortion leaves out any shift of the whole sheet against the film.", "the_site_in_the_clean_stack_in_HSE06": {"atoms": [{"atom": "O184", "bonds_angstrom": ["Hf 2.105", "Hf 2.141", "Hf 2.240", "Hf 2.298"], "bond_angles_degrees": [88.7, 91.6, 101.8, 110.7, 114.3, 144.1], "iao_charge": -0.79}], "distances_between_its_neighbours_angstrom": [3.08, 3.18, 3.37, 3.6, 3.81, 4.04]}, "band_edges_eV": {"HSE06": {"monolayer MoS₂": {"valence": 0.0, "conduction": 2.12}, "amorphous HfO₂": {"valence": -0.88, "conduction": 4.67}}, "HISS": {"monolayer MoS₂": {"valence": 0.0, "conduction": 2.14}, "amorphous HfO₂": {"valence": -1.31, "conduction": 5.05}}, "TASK": {"monolayer MoS₂": {"valence": 0.0, "conduction": 1.76}, "amorphous HfO₂": {"valence": -0.4, "conduction": 4.92}}, "r²SCAN": {"monolayer MoS₂": {"valence": 0.0, "conduction": 1.73}, "amorphous HfO₂": {"valence": -0.47, "conduction": 3.94}}}, "lowest held charges as the Fermi level rises through the gap of monolayer MoS₂": {"HSE06": ["+2"], "HISS": ["+2"], "TASK": ["+2"], "r²SCAN": ["+2"]}, "charge_transition_levels": [{"charges": "+2/+1", "eV": {"HSE06": 3.43, "HISS": 3.67, "TASK": 3.81, "r²SCAN": 3.16}, "against monolayer MoS₂": {"over the conduction edge": ["HSE06", "HISS", "TASK", "r²SCAN"]}, "in_HSE06": {"both_charges_can_be_the_lowest": true, "mass_weighted_distortion_angstrom_root_u": 25.8, "note": "The two charges differ in their bonds, so the distortion and any relaxation energy include that rebonding, which may have a barrier.", "from the edges of monolayer MoS₂, eV": {"over_valence": 3.43, "under_conduction": -1.31}, "from the edges of amorphous HfO₂, eV": {"over_valence": 4.32, "under_conduction": 1.24}, "at the fixed atoms of charge +1": {"vertical_level_eV": 1.63, "relaxation_energy_eV": 1.8}}}], "charge_states": [{"charge": "+2", "formation_energy_eV": {"HSE06": -0.66, "HISS": -0.91, "r²SCAN": 0.17}, "in_HSE06": {"net_spin_moment_mu_B": 0, "atoms": [{"atom": "Hf68", "bonds_angstrom": {"O103": 1.977, "O177": 2.079, "O165": 2.082, "O156": 2.111, "O125": 2.173, "O146": 2.31}, "iao_charge": 1.59, "iao_charge_in_the_clean_stack": 1.52}, {"atom": "Hf91", "bonds_angstrom": {"O175": 2.019, "O186": 2.073, "O108": 2.09, "O133": 2.103, "O119": 2.154, "O123": 2.288}, "iao_charge": 1.58, "iao_charge_in_the_clean_stack": 1.56}, {"atom": "Hf64", "bonds_angstrom": {"O103": 1.984, "O188": 2.023, "O153": 2.059, "O164": 2.075, "O122": 2.119, "O119": 2.257}, "iao_charge": 1.57, "iao_charge_in_the_clean_stack": 1.58}, {"atom": "Hf66", "bonds_angstrom": {"O149": 1.993, "O146": 2.022, "O133": 2.132, "O154": 2.212, "O135": 2.227, "O165": 2.386, "O119": 2.408}, "iao_charge": 1.54, "iao_charge_in_the_clean_stack": 1.5}, {"atom": "Hf49", "bonds_angstrom": {"O131": 1.925, "O152": 2.029, "O96": 2.03, "O134": 2.177, "O189": 2.276, "O109": 2.296, "O142": 2.773}, "iao_charge": 1.54, "iao_charge_in_the_clean_stack": 1.61}, {"atom": "O115", "bonds_angstrom": {"Hf72": 2.029, "Hf87": 2.196, "Hf57": 2.328, "Hf62": 2.647}, "bond_angles_degrees": [92.1, 93.9, 97.0, 101.6, 124.7, 135.8], "iao_charge": -0.83, "iao_charge_in_the_clean_stack": -0.8}, {"atom": "Hf57", "bonds_angstrom": {"O114": 2.044, "O185": 2.049, "O154": 2.069, "O158": 2.098, "O133": 2.2, "O115": 2.328}, "iao_charge": 1.61, "iao_charge_in_the_clean_stack": 1.56}, {"atom": "O150", "bonds_angstrom": {"Hf85": 2.108, "Hf78": 2.111, "Hf71": 2.149}, "bond_angles_degrees": [106.9, 116.5, 136.0], "iao_charge": -0.79, "iao_charge_in_the_clean_stack": -0.84}], "distances_across_the_defect_angstrom": {"Hf68–Hf66": 3.42, "Hf91–Hf66": 3.42, "Hf68–Hf64": 3.65, "Hf91–Hf64": 3.69, "Hf64–Hf66": 4.08, "Hf68–Hf91": 4.58}, "new_bonds_angstrom": {"Hf52–O143": 2.55, "Hf57–O115": 2.33, "Hf58–O159": 2.65, "Hf62–O109": 2.24, "Hf62–O115": 2.65, "Hf64–O119": 2.26, "Hf66–O165": 2.39, "Hf68–O156": 2.11, "Hf78–O114": 2.19, "Hf90–O147": 2.62}, "broken_bonds_angstrom": {"Hf49–O115": 3.5, "Hf57–O150": 2.85, "Hf68–O149": 3.63, "Hf76–O147": 3.23, "Hf85–O152": 2.93, "Hf87–O109": 2.99}, "largest_move_of_a_host_atom_angstrom": {"within 5 Å": 1.48, "beyond": 1.28}, "included_correction_for_periodic_images_eV": 0.13, "near_atoms_angstrom": {"O119": [0.97, -0.91, -0.61], "O165": [-0.01, 1.16, 1.11], "O103": [-1.93, -1.1, 0.36], "Hf64": [-1.08, -1.43, -1.4], "Hf91": [1.63, 1.06, -1.21], "Hf66": [1.41, -0.66, 1.74], "Hf68": [-1.85, 0.37, 1.69], "O175": [-0.09, 1.84, -1.92], "O146": [-0.41, -1.34, 2.29], "O177": [-2.24, 1.57, 0.04], "O133": [2.55, 0.79, 0.67], "Hf61": [-0.75, 2.95, -0.15], "O122": [-2.52, -0.03, -2.08], "O123": [1.35, 2.97, 0.0], "O164": [-0.21, -3.2, -0.76], "O153": [-0.4, -0.98, -3.29], "Hf90": [1.59, 2.39, 2.01], "O149": [1.47, 0.77, 3.13], "O135": [1.98, -2.77, 1.32], "O108": [2.06, 0.68, -3.22], "O188": [-2.43, -2.88, -1.83], "O125": [-2.96, -1.16, 2.77], "O186": [3.04, 2.49, -1.7], "O154": [3.52, -1.01, 2.29], "O156": [-3.74, 1.13, 2.24], "O131": [-4.1, -2.36, 0.91], "Hf57": [4.54, 0.63, 1.58], "O142": [-2.33, -4.27, 0.51], "O158": [3.66, 2.37, 2.36], "O185": [5.06, 1.07, -0.36], "Hf62": [-4.83, -0.69, 1.95], "Hf87": [4.17, -2.85, 1.51], "O115": [5.56, -1.31, 0.79], "Hf71": [4.91, 3.02, -1.0], "O189": [-3.3, -4.18, 2.81], "Hf78": [-5.18, 2.74, 1.96], "Hf72": [6.12, -0.58, -1.02], "Hf85": [4.29, 4.32, 2.1], "Hf49": [-4.99, -4.03, 1.28], "O150": [5.69, 3.18, 0.99], "O114": [-6.28, 0.89, 2.37], "O96": [-4.4, 5.03, 1.13], "O134": [-5.18, -4.37, -0.86], "O109": [-5.83, -2.51, 2.79], "O152": [5.71, -4.32, 1.07]}}, "higher_forms_without_the_electronic_search": {"HSE06": [{"eV_higher": 0.08, "net_spin_moment_mu_B": 0, "new_bonds_angstrom": {"Hf64–O119": 2.21, "Hf68–O156": 2.23}, "broken_bonds_angstrom": {"Hf68–O149": 3.79}}], "r²SCAN": [{"eV_higher": 0.18, "net_spin_moment_mu_B": 0, "new_bonds_angstrom": {"Hf64–O119": 2.24, "Hf68–O156": 2.21}, "broken_bonds_angstrom": {"Hf68–O149": 3.79}}]}}, {"charge": "+1", "formation_energy_eV": {"HSE06": 2.77, "HISS": 2.75, "r²SCAN": 3.33}, "in_HSE06": {"net_spin_moment_mu_B": 1, "atoms": [{"atom": "Hf68", "bonds_angstrom": {"O125": 2.033, "O165": 2.07, "O146": 2.158, "O103": 2.184, "O177": 2.187, "O149": 2.274}, "iao_charge": 1.39, "iao_charge_in_the_clean_stack": 1.52}, {"atom": "Hf91", "bonds_angstrom": {"O175": 2.027, "O186": 2.066, "O108": 2.109, "O133": 2.157, "O119": 2.158, "O123": 2.238}, "iao_charge": 1.46, "iao_charge_in_the_clean_stack": 1.56}, {"atom": "Hf64", "bonds_angstrom": {"O103": 1.948, "O188": 1.993, "O164": 2.087, "O153": 2.092, "O122": 2.139, "O119": 2.423}, "iao_charge": 1.56, "iao_charge_in_the_clean_stack": 1.58}, {"atom": "Hf66", "bonds_angstrom": {"O146": 2.035, "O135": 2.076, "O149": 2.081, "O154": 2.135, "O119": 2.147, "O133": 2.148}, "iao_charge": 1.42, "iao_charge_in_the_clean_stack": 1.5}], "distances_across_the_defect_angstrom": {"Hf68–Hf66": 3.08, "Hf91–Hf66": 3.32, "Hf68–Hf64": 3.67, "Hf91–Hf64": 3.68, "Hf64–Hf66": 3.94, "Hf68–Hf91": 4.08}, "new_bonds_angstrom": {"Hf64–O119": 2.42}, "largest_move_of_a_host_atom_angstrom": {"within 5 Å": 0.88, "beyond": 0.2}, "hirshfeld_spins": {"Hf68": 0.27, "Hf91": 0.16, "Hf66": 0.12, "O119": 0.06}, "hyperfine_couplings_MHz": [{"atom": "Hf68", "isotope": "Hf-177", "isotropic": 117.9, "principal_values": [107.4, 108.7, 137.5]}, {"atom": "O119", "isotope": "O-17", "isotropic": -26.5, "principal_values": [-43.8, -17.8, -17.8]}, {"atom": "Hf91", "isotope": "Hf-177", "isotropic": 12.4, "principal_values": [6.7, 8.3, 22.1]}, {"atom": "Hf61", "isotope": "Hf-177", "isotropic": -5.0, "principal_values": [-6.3, -5.7, -3.1]}], "localised_orbitals": [{"eV": 1.98, "spin": "up", "filling": 1.0, "share_on_the_near_atoms": 0.88, "largest_shares": {"Hf68": 0.23, "Hf91": 0.12, "O119": 0.1, "Hf66": 0.08}}], "included_correction_for_periodic_images_eV": 0.06, "near_atoms_angstrom": {"O119": [1.11, -1.06, -0.63], "Hf68": [-1.19, 0.4, 1.78], "Hf91": [1.53, 0.97, -1.21], "O103": [-1.92, -1.13, 0.4], "Hf64": [-1.16, -1.53, -1.34], "Hf66": [1.55, -0.98, 1.47], "O177": [-2.16, 1.49, 0.15], "O146": [-0.3, -1.54, 2.12], "O175": [-0.17, 1.81, -1.93], "O133": [2.51, 0.78, 0.71], "O149": [0.87, 0.51, 2.75], "O165": [-0.56, 2.37, 1.86], "O123": [1.24, 2.85, -0.03], "Hf61": [-0.84, 3.05, -0.12], "O122": [-2.57, -0.08, -2.04], "Hf90": [1.52, 2.25, 1.93], "O164": [-0.2, -3.31, -0.82], "O153": [-0.42, -1.03, -3.23], "O135": [1.91, -3.01, 1.24], "O108": [1.99, 0.59, -3.23], "O125": [-2.67, -0.53, 2.81], "O186": [3.05, 2.3, -1.67], "O188": [-2.46, -2.94, -1.87], "O154": [3.62, -1.21, 1.93]}}, "change of HSE06's formation energy in a cell of twice the area, eV": -0.01}], "to_add_to_HSE06's_formation_energies_eV": {"with O from amorphous HfO₂ that is in equilibrium with the element Hf": -5.25}, "charges_tried_and_not_held": {"HSE06": {"0": "an electron lay in the stack's own empty states, wholly or in part"}, "r²SCAN": {"0": "an electron lay in the stack's own empty states, wholly or in part"}}, "agreement_of_the_functionals": {"formation_energies_of_one_sign": "1 of 2"}, "run_times": ["r²SCAN relaxation in our DFT code, 14 runs (197 to 198 atoms): 98 to 1,311 s each on 16 vCPUs (AMD EPYC, AMD EPYC 9755, Intel Xeon).", "search of the defect's forms with the learned potential PET-MAD, 2 runs (197 atoms): 210 to 232 s each on 16 vCPUs (AMD EPYC).", "r²SCAN single point with a search for lower states in our DFT code, 4 runs (197 to 198 atoms): 368 to 1,487 s each on 16 vCPUs (AMD EPYC, Intel Xeon).", "r²SCAN rough single points on the proposed forms in our DFT code (197 atoms): 147 s on 16 vCPUs (Intel Xeon 6975P-C).", "relaxations with a learned potential, and not DFT, 4 runs (197 atoms): 8 to 16 s each on one shared H100.", "HSE06 relaxation in our DFT code, 6 runs (197 to 198 atoms): 648 to 4,439 s each on 16 vCPUs (AMD EPYC, AMD EPYC 9755).", "HSE06 single point with a search for lower states in our DFT code (198 atoms): 58 s on one H200.", "HSE06 single point with a search for lower states in our DFT code, 3 runs (197 atoms): 1,151 to 1,289 s each on 32 vCPUs (AMD EPYC).", "HISS single point with a search for lower states in our DFT code, 2 runs (197 atoms): 1,555 to 2,566 s each on 32 vCPUs (AMD EPYC, Intel Xeon).", "HISS single point with a search for lower states in our DFT code (198 atoms): 92 s on one H100.", "TASK single point with a search for lower states in our DFT code, 3 runs (197 to 198 atoms): 451 to 711 s each on 16 vCPUs (AMD EPYC, Intel Xeon).", "HSE06 relaxation in our DFT code (396 atoms): 50 s on one H200.", "HSE06 relaxation in our DFT code, 2 runs (395 atoms): 87 to 119 s each on one H100."]}